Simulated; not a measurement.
{"formula": "Al5C3N", "space_group": "P6_3mc", "property": "phonon spectrum", "method": {"name": "harmonic phonons by finite displacements in r²SCAN", "program": "The DFT code for the forces and phonopy 4.13 for the interpolation, with our own scripts for the force constants and sums", "known_error": "In our tests of r²SCAN on insulators without moments, the highest optical frequency at Γ, without any longitudinal shift, was typically 1.3% from the measured one (91 crystals) and the entropy at 298 K 1.2% (62), with nine in ten within about 6 and 4%, but one soft polar mode was 30% too low."}, "notes": ["The force constants are from frozen waves at 8 distinct wavevectors, on a superlattice that is at least 11 Å across.", "The LO–TO splitting is from Born charges and ε∞ found by perturbation theory with r²SCAN.", "The optical frequencies at Γ are without the shift of the longitudinal modes.", "The sums over the modes are given whether or not the crystal survives to each temperature, and leave out anharmonicity and thermal expansion.", "An instability between the calculated wavevectors could be missed, as could a weak one to a uniform strain.", "The Debye temperature is that of a Debye spectrum with the same mean frequency, and can lie far from the usual one, which rests on the sound waves.", "The dispersion's lines are in the reciprocal axes of the conventional cell, and run from Γ up to the wave that doubles the primitive cell. A point with * is interpolated, which is least sure for the lowest branches, and can make a real mode imaginary. At ζ = 0 the longitudinal modes have their shift for that direction.", "The remaining notes are on the crystal's structure and ground state.", "A real form can lie above another if it is made at high pressure or temperature. DFT can also misrank two forms, as r²SCAN puts rutile above anatase, and hcp Co above bcc.", "The gap in r²SCAN is typically 20 to 30% too narrow, by our tests."], "caution": "The crystal's structure or ground state is in some doubt; see the notes after the results.", "structure": {"cell": {"a": 3.289, "c": 21.682}, "sites": [["Al", "2a", 0, 0, 0], ["Al", "2a", 0, 0, 0.1883], ["Al", "2b", "1/3", "2/3", 0.0846], ["Al", "2b", "1/3", "2/3", 0.3028], ["Al", "2b", "1/3", "2/3", 0.8946], ["C", "2a", 0, 0, 0.0985], ["C", "2a", 0, 0, 0.3455], ["C", "2b", "1/3", "2/3", 0.9817], ["N", "2b", "1/3", "2/3", 0.218]], "relaxed_in": "r²SCAN", "starting_structure": "a measured one from the Crystallography Open Database"}, "values": {"has_imaginary_modes": false, "highest_frequency_cm-1": 908, "optical_frequencies_at_gamma_cm-1": [85, 85, 95, 95, 148, 148, 170, 174, 183, 183, 202, 202, 272, 272, 279, 279, 280, 287, 287, 291, 291, 328, 368, 418, 445, 473, 473, 473, 473, 478, 478, 478, 478, 530, 549, 590, 638, 719, 753, 753, 753, 753, 797, 797, 797, 797, 833, 833, 879, 892, 893], "highest_longitudinal_frequency_at_gamma_cm-1": 898, "frequencies_at_zone_boundary_cm-1": {"A": [46, 46, 46, 46, 87, 87, 128, 128, 128, 128, 194, 194, 194, 194, 250, 250, 275, 275, 275, 275, 289, 289, 289, 289, 358, 358, 431, 431, 473, 473, 473, 473, 478, 478, 478, 478, 540, 540, 636, 636, 753, 753, 753, 753, 797, 797, 797, 797, 833, 833, 879, 879, 893, 893], "M": [187, 195, 213, 222, 231, 240, 250, 263, 269, 271, 278, 285, 297, 302, 306, 307, 345, 367, 367, 368, 381, 392, 433, 443, 448, 462, 462, 474, 496, 507, 509, 509, 535, 547, 572, 586, 593, 596, 659, 661, 706, 708, 734, 736, 755, 755, 774, 775, 795, 795, 799, 799, 832, 832], "L": [191, 191, 220, 220, 231, 231, 261, 261, 271, 271, 278, 278, 302, 302, 305, 305, 354, 354, 367, 367, 388, 388, 436, 436, 461, 461, 462, 462, 503, 503, 509, 509, 540, 540, 580, 580, 595, 595, 660, 660, 707, 707, 735, 735, 755, 755, 774, 774, 795, 795, 799, 799, 832, 832]}, "dispersion_cm-1": {"(ζ, 0, 0)": {"ζ = 0": [0, 0, 0, 85, 85, 95, 95, 148, 151, 170, 174, 183, 184, 202, 202, 272, 272, 279, 280, 281, 287, 289, 291, 291, 328, 368, 418, 445, 473, 473, 473, 478, 478, 478, 478, 530, 549, 589, 590, 638, 719, 753, 753, 753, 768, 797, 797, 797, 833, 833, 879, 892, 893, 898], "ζ = 1/4*": [152, 167, 171, 178, 180, 198, 208, 209, 232, 241, 256, 258, 276, 292, 293, 297, 306, 327, 333, 339, 339, 347, 367, 391, 395, 405, 411, 459, 465, 474, 476, 500, 510, 510, 519, 531, 584, 594, 628, 652, 699, 730, 741, 756, 758, 758, 801, 801, 825, 825, 832, 834, 894, 895], "ζ = 1/2": [187, 195, 213, 222, 231, 240, 250, 263, 269, 271, 278, 285, 297, 302, 306, 307, 345, 367, 367, 368, 381, 392, 433, 443, 448, 462, 462, 474, 496, 507, 509, 509, 535, 547, 572, 586, 593, 596, 659, 661, 706, 708, 734, 736, 755, 755, 774, 775, 795, 795, 799, 799, 832, 832]}, "(ζ, ζ, 0)": {"ζ = 0": [0, 0, 0, 85, 85, 95, 95, 148, 151, 170, 174, 183, 184, 202, 202, 272, 272, 279, 280, 281, 287, 289, 291, 291, 328, 368, 418, 445, 473, 473, 473, 478, 478, 478, 478, 530, 549, 589, 590, 638, 719, 753, 753, 753, 768, 797, 797, 797, 833, 833, 879, 892, 893, 898], "ζ = 1/3": [213, 213, 238, 238, 240, 240, 274, 274, 297, 311, 314, 314, 322, 342, 354, 354, 369, 369, 384, 384, 409, 420, 440, 440, 461, 461, 462, 465, 525, 525, 530, 530, 543, 543, 558, 559, 619, 619, 624, 624, 698, 699, 716, 716, 753, 753, 756, 757, 800, 800, 807, 807, 849, 849], "ζ = 1/2": [187, 195, 213, 222, 231, 240, 250, 263, 269, 271, 278, 285, 297, 302, 306, 307, 345, 367, 367, 368, 381, 392, 433, 443, 448, 462, 462, 474, 496, 507, 509, 509, 535, 547, 572, 586, 593, 596, 659, 661, 706, 708, 734, 736, 755, 755, 774, 775, 795, 795, 799, 799, 832, 832]}, "(0, 0, ζ)": {"ζ = 0": [0, 0, 0, 85, 85, 95, 95, 148, 148, 170, 174, 183, 183, 202, 202, 272, 272, 279, 279, 287, 287, 291, 291, 304, 330, 368, 420, 445, 473, 473, 473, 473, 478, 478, 478, 478, 530, 549, 634, 638, 753, 753, 753, 753, 797, 797, 797, 797, 833, 833, 879, 879, 893, 893], "ζ = 1/4*": [23, 23, 44, 68, 68, 111, 111, 130, 142, 142, 187, 187, 200, 200, 212, 273, 273, 278, 278, 283, 288, 288, 291, 291, 344, 366, 423, 441, 473, 473, 473, 473, 478, 478, 478, 478, 533, 546, 635, 637, 753, 753, 753, 753, 797, 797, 797, 797, 833, 833, 879, 879, 893, 893], "ζ = 1/2": [46, 46, 46, 46, 87, 87, 128, 128, 128, 128, 194, 194, 194, 194, 250, 250, 275, 275, 275, 275, 289, 289, 289, 289, 358, 358, 431, 431, 473, 473, 473, 473, 478, 478, 478, 478, 540, 540, 636, 636, 753, 753, 753, 753, 797, 797, 797, 797, 833, 833, 879, 879, 893, 893]}}, "density_of_states": {"bin_width_cm-1": 50, "percent_of_modes": [0, 0, 1, 4, 11, 10, 8, 8, 7, 7, 8, 6, 2, 3, 5, 8, 8, 2, 1]}, "mean_frequency_cm-1": 484, "mean_frequency_by_element_cm-1": {"Al": 377, "C": 646, "N": 535}, "debye_temperature_of_the_mean_frequency_K": 929, "widest_gap_cm-1": 30, "branch_groups": [{"branches": 40, "range_cm-1": [0, 663], "kinetic_energy_percent": {"Al": 68, "C": 21, "N": 11}}, {"branches": 14, "range_cm-1": [693, 908], "kinetic_energy_percent": {"C": 70, "Al": 20, "N": 11}}], "zero_point_energy_meV_per_atom": 90.1, "vibrational_free_energy_meV_per_atom": {"50 K": 90, "100 K": 90, "200 K": 86, "298 K": 76, "600 K": 16, "1000 K": -116}, "vibrational_entropy_J_per_K_mol_atoms": {"50 K": 0.2, "100 K": 1.5, "200 K": 6.5, "298 K": 12.0, "600 K": 25.6, "1000 K": 37.3}, "isochoric_heat_capacity_J_per_K_mol_atoms": {"50 K": 0.6, "100 K": 3.9, "200 K": 11.2, "298 K": 16.1, "600 K": 22.0, "1000 K": 23.8}, "isochoric_specific_heat_at_298_K_J_per_g_K": 0.785, "mean_on_site_force_constant_N_per_m": {"Al": 272, "C": 320, "N": 258}, "rms_displacement_along_one_axis_at_298_K_Å": {"Al": 0.062, "C": 0.061, "N": 0.063}, "rms_displacement_along_one_axis_at_0_K_Å": {"Al": 0.045, "C": 0.05, "N": 0.051}, "rms_displacement_by_axis_at_298_K_Å": {"Al": {"c": 0.061, "perpendicular to c": 0.063}, "C": {"c": 0.062, "perpendicular to c": 0.06}, "N": {"c": 0.059, "perpendicular to c": 0.065}}}, "measured": ["Measured: highest zone-centre phonon 855 cm⁻¹ (powder, Raman backscattering)."], "ground_state": {"method": "r²SCAN", "program": "dft", "energy_above_hull_meV_per_atom": 55, "magnetic_order": "none"}, "notes_on_the_results": {"notes": ["The zone's boundary is listed only where a wave doubles the cell. The softest mode there has 73% of its kinetic energy on Al and 20% on C, and moves the atoms mostly perpendicular to c.", "The remaining notes are on the crystal's structure and ground state.", "Another structure of this formula, one from the Materials Project in space group P6_3/mmc, lies 9 meV per atom below the crystal."]}, "run_times": {"this_property": ["r²SCAN single point (18 atoms, 216 k-points): 16 s on 4 vCPUs (AMD EPYC).", "r²SCAN single point, 107 runs: from 10 s (18 atoms, 216 k-points) to 2.1 min (108 atoms, 36 k-points) on 16 vCPUs (AMD EPYC), summing to 67 min.", "r²SCAN DFPT permittivity and Born charges with their ground state (18 atoms, 128 k-points, further k-points of its own for the field's response): 14 s on 16 vCPUs (AMD EPYC).", "phonopy, phonon spectrum and thermal properties from given force constants (18 atoms): 5 s on 4 vCPUs (AMD EPYC).", "phonopy, phonon density of states from given force constants (18 atoms): 4 s on 4 vCPUs (AMD EPYC).", "phonopy, phonon dispersion from given force constants (18 atoms): 2 s on 4 vCPUs (AMD EPYC).", "Together these used 18 vCPU-hours."]}}